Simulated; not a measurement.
{"material": "amorphous Tm₀.₆Al₀.₄O₁.₅ on GaN", "family": "amorphous insulators on GaN and silicon carbide", "design": {"channel": "GaN", "host": "Tm", "guest": "Al", "share": 0.4, "nitrogen": 0}, "what": "band alignment of amorphous Tm₀.₆Al₀.₄O₁.₅ on GaN(0001)", "method": "The line-up is the mean of 10 stacks in r²SCAN, and the insulator's edges are the median of 6 vibrating cells in dielectric-dependent PBE0. All were quenched with the learned potential PET-MAD. The channel's edges are HSE06's, with spin–orbit coupling. The code is our DFT code, but for the channel's lattice and spin–orbit shift and the permittivity, which are VASP's. The interfaces are abrupt, with no interlayer. A stack has a gap if r²SCAN gives it over 0.3 eV at its one k-point. The others are averaged in, and the barriers are unsound if they are the majority. The optical permittivity is from r²SCAN in VASP.", "check_against_measurements": {"summary": "Barriers for holes were compared with 18 photoemission values from three groups, mostly of simple oxides on GaN. A change of insulator within one group's values was 0.63 eV off, against 1.03 eV for predicting no change, but among the metal oxides alone it was hardly better than predicting no change. Barriers for electrons failed the same check (1.6 eV off, no better than no change), and oxynitrides, the interface's own dipole and the other properties are unchecked.", "properties": {"barrier for holes": {"bar": "missed, with an error in a change of 0.63 eV, where 0.5 was allowed and predicting no change gives 1.03", "least_change_taken_as_resolved": "0.65 eV"}}, "failed": {"barrier for electrons": "an error in a change of 1.63 eV, against a bar of 0.50 and 1.60 for predicting no change"}}, "known_limit": "Against 12 measured cases on GaN and SiC, ten of this method's conduction edges were within about 0.8 eV, as often high as low. MgO's was about 3 eV too low, and that of an oxide of Al and Ti 1.5 eV too high. So a change in the barrier for electrons between insulators was no better than predicting none. Where our DFT code holds a lanthanide's 4f shell in the core, it uses pslibrary's PAW files with an added f projector. That projector was set by agreement with VASP, so a repeat in VASP isn't wholly independent.", "caveats": ["The learned potential treated Tm as Lu. DFT has Tm with its 4f shell in the core, so the edges leave out any 4f levels.", "By our own rule, a cell is partly crystallised if its cations' strongest Bragg peak is over half a perfect crystal's. Glassy ones have 0.15 to 0.4 of it, and some lie between.", "The hybrid's gaps of these glasses can miss those of real films by about 2 eV either way. Silica's is 9.9 eV against a measured 8.9 (Afanas'ev and Stesmans, 2000), and MgO's barriers on GaN are 2.3 eV for holes and 0.1 for electrons, against a measured 1.2 and 2.8 (Supardan and colleagues, 2019)."], "percent_of_stacks_with_a_gap": 100.0, "channel_gap_ev": 3.154, "values": {"electron_barrier_ev": 1.862, "hole_barrier_ev": 1.258, "insulator_gap_ev": 6.273, "density_g_cm3": 6.974, "optical_permittivity": 3.36}, "standard_errors_of_sampling": {"electron_barrier_ev": 0.124, "hole_barrier_ev": 0.111, "insulator_gap_ev": 0.095, "density_g_cm3": 0.071, "optical_permittivity": 0.025}, "partly_crystallised_but_counted_with_the_rest": {"stacks": "0 of 10", "cells_of_the_glass": "0 of 6"}, "definitions": "The barrier for holes is the channel's valence edge less the insulator's, and that for electrons is the insulator's conduction edge less the channel's. By our own rule, the glass's valence edge passes over one filled level for every 20 anions, which in oxides usually puts it 0.2 to 0.7 eV under the highest, and with nitrogen can put it further. Its conduction edge passes over up to as many empty levels that are spread over fewer than ten atoms.", "run_times": ["r²SCAN and HSE06 on the channel's crystal in our DFT code (4 atoms): 11 s on 16 vCPUs (Intel Xeon).", "melt, quench and vibrations of the glass with PET-MAD, 6 runs (105 atoms): 1,740 to 2,199 s each on 4 vCPUs (AMD EPYC).", "r²SCAN relaxation of the glass in our DFT code, 6 runs (105 atoms): 150 to 764 s each on 16 vCPUs (Intel Xeon).", "levels of the glass in our DFT code, once with HSE06 and twice with dielectric-dependent PBE0, 6 runs (105 atoms): 295 to 700 s each on 16 vCPUs (Intel Xeon).", "melt and quench of the insulator on the channel with PET-MAD, 10 runs (287 atoms): 1,107 to 1,743 s each on 16 vCPUs (AMD EPYC, Intel Xeon).", "r²SCAN relaxation of the stack in our DFT code, 10 runs (377 atoms): 542 to 1,659 s each on 16 vCPUs (Intel Xeon)."]}